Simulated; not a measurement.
{"formula": "ZrS2Br2", "space_group": "P-1", "property": "Bader charges", "method": {"name": "r²SCAN+rVV10, with Bader's analysis of the density", "program": "our DFT code", "known_error": "In our tests on over 100 crystals, our DFT code's and VASP's mean charges of an element differed by 0.01 e in the median, and by about 0.3 e at most, in perchlorates, where our DFT code's match a calculation with all the electrons."}, "notes": ["A Bader charge is not an oxidation state: in a salt it's usually smaller, and in an alloy it also counts how the atoms share the space.", "Our own script averages the atoms' charges, and gives any maximum of the density on a bond between two like atoms of a non-metal or metalloid to those atoms.", "The remaining notes are on the crystal's structure and ground state.", "The gap in r²SCAN+rVV10 is typically 20 to 30% too narrow, by our tests."], "structure": {"cell": {"a": 6.745, "b": 6.908, "c": 7.214, "alpha": 66.9, "beta": 68, "gamma": 60.88}, "sites": [["Zr", "2i", 0.139, 0.2185, 0.0018], ["S", "2i", 0.0591, 0.585, 0.692], ["S", "2i", 0.2375, 0.4656, 0.1198], ["Br", "2i", 0.182, 0.9836, 0.7539], ["Br", "2i", 0.4084, 0.8406, 0.2458]], "relaxed_in": "r²SCAN+rVV10", "starting_structure": "a calculated one from the Open Quantum Materials Database"}, "values": {"mean_charges_e": {"Zr": 2.12, "S": -0.46, "Br": -0.6}, "mean_basin_volumes_Å3": {"Zr": 12.4, "S": 25.7, "Br": 33.3}}, "ground_state": {"method": "r²SCAN+rVV10", "program": "our DFT code", "energy_above_hull_meV_per_atom": 0, "magnetic_order": "none"}, "run_times": {"this_property": ["Our DFT code, r²SCAN+rVV10 single point with Bader charges (10 atoms, 180 k-points): 9 s on 16 vCPUs (AMD EPYC)."]}}